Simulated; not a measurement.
{"formula": "RhIr3Si4", "space_group": "Pm", "property": "Mössbauer parameters", "of": {"nucleus": "193Ir"}, "method": {"name": "r²SCAN", "program": "dft", "known_error": "These runs use the DFT code's usual PAW data, as the ground state did."}, "notes": ["The hyperfine field rests on the calculated magnetic order, leaves out its orbital and dipolar parts, which can be as large, and isn't given as a value. It has hardly been tested at this nucleus, and may be several times off.", "Spin–orbit coupling is left out, which can move the gradients at and beside Ir. In our tests it moved some heavy elements' by next to nothing, and Bi's in Bi₂Se₃ by over half.", "The gradients are those of the magnetic state, whose order, uneven filling of the orbitals or slight distortion can give a site a gradient or an asymmetry that the structure's symmetry forbids."], "caution": "The crystal's structure or ground state is in some doubt; see the notes after the results.", "structure": {"cell": {"a": 5.558, "b": 3.175, "c": 6.333, "beta": 89.92}, "sites": [["Rh", "1a", 0, 0, 0], ["Ir", "1a", 0.5006, 0, 0.0891], ["Ir", "1b", -0.0013, 0.5, 0.591], ["Ir", "1b", 0.499, 0.5, 0.4991], ["Si", "1a", 0.1818, 0, 0.3529], ["Si", "1a", 0.6827, 0, 0.7359], ["Si", "1b", 0.3158, 0.5, 0.8549], ["Si", "1b", 0.8178, 0.5, 0.2323]], "relaxed_in": "r²SCAN", "starting_structure": "a guess, made by putting other elements into another crystal's structure, and relaxing or resizing it with learned potentials"}, "values": {"sites": {"Ir1": {"isomer_shift_mm_per_s": -0.41, "quadrupole_splitting_mm_per_s": 3.99, "Vzz_1e21_V_per_m2": 25.7, "asymmetry": 0.23, "Vzz_axis": "along b", "contact_hyperfine_field_T": null}, "Ir2": {"isomer_shift_mm_per_s": -0.49, "quadrupole_splitting_mm_per_s": 4.06, "Vzz_1e21_V_per_m2": 25.7, "asymmetry": 0.38, "Vzz_axis": "along b", "contact_hyperfine_field_T": null}, "Ir3": {"isomer_shift_mm_per_s": -0.54, "quadrupole_splitting_mm_per_s": 3.84, "Vzz_1e21_V_per_m2": 24.4, "asymmetry": 0.34, "Vzz_axis": "along b", "contact_hyperfine_field_T": null}}, "mean_isomer_shift_mm_per_s": -0.48}, "ground_state": {"method": "r²SCAN", "program": "dft", "energy_above_hull_meV_per_atom": 0, "magnetic_order": "ferrimagnetic", "kind_of_order_is_decided_in_this_method": false}, "notes_on_the_results": {"notes": ["The parameters are for atoms at rest. Velocities are for the γ ray of 73 keV. The splitting has the sign of eQVzz, for the ground level's tabulated quadrupole moment Q of +751 mb (Stone, IAEA, INDC(NDS)-0833, 2021). A site's number counts its element's sites in the structure's order.", "At Ir1 the calculation gives a contact hyperfine field of size 31.7 T.", "At Ir2 the calculation gives a contact hyperfine field of size 27.3 T.", "At Ir3 the calculation gives a contact hyperfine field of size 28.9 T.", "By Löwdin's projections in the DFT code, Ir1's d orbitals hold 8.10 electrons, and dxy + dx²−y² − (dxz + dyz)/2 − dz² is −0.04, with z along the axis of Vzz; Ir2's d orbitals hold 8.09 electrons, and dxy + dx²−y² − (dxz + dyz)/2 − dz² is −0.04, with z along the axis of Vzz; Ir3's d orbitals hold 8.10 electrons, and dxy + dx²−y² − (dxz + dyz)/2 − dz² is −0.04, with z along the axis of Vzz. These counts move charge from anions to cations, so they compare only between sites with like neighbours, and to about 0.03 electron. A positive imbalance makes Vzz more positive, but uneven p orbitals, which aren't counted, often outweigh it.", "The isomer shift is against Ir metal, from the density at the nucleus by a straight line that is fitted to the measured shifts of 7 sites. So few sites make the known error itself unsure, and five of them are complex ions, which we calculated in salts of our own choice.", "The remaining notes are on the crystal's structure and ground state.", "DFT often gives a metal weak moments that the real one lacks, so this one's may not be real."]}, "run_times": {"this_property": ["r²SCAN single point with electric field gradients (8 atoms, 3,528 k-points, spin-polarised): 4.5 min on 16 vCPUs (Intel Xeon).", "r²SCAN single point with electric field gradients on a coarser k-mesh as a check (8 atoms, 1,568 k-points, spin-polarised): 2.5 min on 16 vCPUs (Intel Xeon).", "r²SCAN single point (8 atoms, 792 k-points, spin-polarised): 41 s on 16 vCPUs (AMD EPYC).", "Together these used 2.1 vCPU-hours."]}}